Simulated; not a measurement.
{"what": "the Si 2p XPS line, atom by atom", "series": ["the Si 2p line in this stack, by the atom's bonds and depth, with typical atoms of the commonest and the most unlike bondings", "the core lines of SiO₂ on Si(001) (model 3) and of stacks of the same bonding, by the channel's share of Ge", "the Si 2p line of a film, from that of the Si₀.₅Ge₀.₅ beside it, by the film", "the Si 2p line of Si in each bonding at an interface, from that of the Si₀.₅Ge₀.₅ there, by the stack"], "stack": "SiO₂ on strained Si₀.₅Ge₀.₅(001)", "model": "The clean cell has 208 atoms and is 10.9 × 10.9 Å in the plane. It repeats 18 Å of Si₀.₅Ge₀.₅ and 12 Å of amorphous SiO₂, with no vacuum. In the plane the Si₀.₅Ge₀.₅ has r²SCAN's lattice constant of Si (a = 5.444 Å). The alloy is ordered, but its atoms that bond to the film's anions are all Si, and so are those that bear H. Its band edges are those of a 16-atom cell, which in r²SCAN lay within 0.06 eV (about 10% of the gap) of the mean of six random 64-atom ones. The film is one small, fully bonded network of about 2.2 g/cm³, which stands in for the glass. The channel's atoms with one, two and three bonds to O number 2, 5 and 2 at interface 1, and 2, 5 and 0 at interface 2. The cell has the bonds of a model of SiO₂ on Si(001). That is one of 48 networks that were annealed by switching bonds under a model of springs, with six H atoms on chosen sorts of site. The learned potential PET-MAD relaxed the lowest, and r²SCAN chose among eight for a low energy, a clean gap, a small field in the channel and a usual density. The cell was aged until 47 anneals and pushes with PET-MAD proposed nothing that r²SCAN put 0.01 eV lower. r²SCAN then relaxed its atoms and its period. A real interface has many local structures, and this is only one. The disorder of so small a cell leaves a built-in field of about 0.5 V/nm in the film, in HSE06, which shifts its levels with depth.", "method": "XPS binding energies by ΔSCF in VASP 6.6.1, with plane waves to 420 eV and PAW potentials, in the screened hybrid HSE06, the meta-GGA r²SCAN and the GGA PBEsol, each self-consistent. A binding energy is the total energy with one core electron taken from one atom, less the ground state's, with the atoms held. The valence electrons relax about the hole. The hole is spherical and has no spin, and the other core electrons are frozen, so there are no multiplets, spin–orbit splittings, satellites or widths. The structures were relaxed beforehand in our DFT code's HSE06. The runs have the one k-point (¼, ¼, ¼). The electron leaves the cell, and the hole's periodic images are removed by this study's own solution of Komsa and Pasquarello's model, with the layers' calculated optical permittivities. That leaves a lone hole at its nearest interface, with the thick layer on each side going on for ever, and with any layer of under 8.5 Å between them as it is. No layer has free carriers. The PAW files are Ge_d_GW, H, O and Si_GW. VASP's warning from BRMIX comes once, as a charged cell's run starts from neutral atoms' densities, and is harmless there. Where mixing didn't settle, a run went on by direct minimisation, and any error from FEXCP is that first try's.", "known_errors": "Against measurements, this study's HSE06 values (r²SCAN's at metals) were off on average by 0.32 eV (28.4%) in 55 shifts of atoms at interfaces or defects (with the right sign in 50 of the 51 of 0.3 eV or more), 0.33 eV (12.1%) in 16 shifts between layers (with the right sign in 16 of the 16 of 0.3 eV or more) and 0.42 eV (42% of a typical shift of 1 eV) in 38 lines counted from another element's or from a metal's Fermi level. Our marks are 25% with nine right signs in ten for each of the first two groups, and 0.5 eV for the third. By those, the first misses. Without GeO₂'s values, whose miss led us to change Ge's PAW file, the first group was 0.29 eV (26.6%) off, and the first misses. 49 more measured values have no calculated one. A measured peak's assignment to a bonding is itself often inferred, and some were measured on another shell, as Ga's and Ge's 3d. Of the shifts in the first two groups, Si's 36 were 0.20 eV (10.8%) off. As a test of the frozen core, HSE06's shifts between gas molecules were set against all-electron ΔSCF in PySCF: Si 2p was, on average over 5 shifts, 0.26 eV (12%) too large. In r²SCAN, a cell of twice the area moved six shifts in three clean stacks by up to 0.04 eV (4% of a shift of 1 eV), and a 4 × 4 mesh of k-points by up to 0.01. A shift between two layers includes this model's interface dipole. Its error can only be judged from the band offsets, which have the functional's own error too. In our DFT code's HSE06 its barrier for electrons from Si₀.₅Ge₀.₅ into amorphous SiO₂, as a mean over its interfaces, is 0.70 eV (23%) under one laboratory's measurement.", "conventions": "A shift is positive where the binding energy is higher, and counts from a layer's mean line in the clean stack: Si 2p from that of the Si₀.₅Ge₀.₅. A mean line is that of the layer's regular inner atoms, with their mean initial state and the mean screening of up to three of them. A shift's initial-state part is that of the core's Kohn–Sham level in the ground state, and its final-state part is the rest, which comes from how the hole is screened. Each binding energy is calculated as a difference from the same line in a gas, and put on an absolute scale by the measured Si 2p at 107.3 eV in SiH₄ (as given in Ozaki, arXiv:1607.05544, 2016). A shift uses no measured value. The valence edge of Si₀.₅Ge₀.₅ is its bulk's, at the layer's middle in the clean stack, in each functional's own bands, and a crystal's includes spin–orbit coupling. Its distance from this cell's last filled level is our DFT code's, with r²SCAN's for PBEsol. A measurement from the Fermi level is higher by that level's height over the edge. An IAO charge is an atom's charge in our DFT code's intrinsic atomic orbitals, in HSE06, without the hole. Atoms keep their numbers in the clean stack. A depth counts from the plane that divides two layers, which an interface's own atoms can lie on either side of. Both interfaces are strained Si₀.₅Ge₀.₅(001) under SiO₂.", "mean_lines": [{"line": "Si 2p", "layer": "Si₀.₅Ge₀.₅", "inner_atoms": 36, "of_which_a_hole_counts_in_the_mean": 1, "shift_eV": "the zero", "Si 2p binding energy from the valence edge of Si₀.₅Ge₀.₅, eV": {"HSE06": 99.67, "r²SCAN": 99.78, "PBEsol": 100.07}, "standard_deviation_of_their_initial_state_shifts_in_PBEsol_eV": 0.07, "slope_of_the_layer's_initial_state_shifts_along_z_in_PBEsol_eV_per_nm": -0.03, "part of the line that is screening by the other layers, in the continuum model, eV": 0.02}, {"line": "Si 2p", "layer": "amorphous SiO₂", "inner_atoms": 17, "of_which_a_hole_counts_in_the_mean": 3, "shift_eV": {"HSE06": 4.2, "r²SCAN": 4.3, "PBEsol": 3.9}, "Si 2p binding energy from the valence edge of Si₀.₅Ge₀.₅, eV": {"HSE06": 103.86, "r²SCAN": 104.08, "PBEsol": 103.98}, "standard_deviation_of_their_initial_state_shifts_in_PBEsol_eV": 0.23, "slope_of_the_layer's_initial_state_shifts_along_z_in_PBEsol_eV_per_nm": 0.69, "part of the line that is screening by the other layers, in the continuum model, eV": -0.24}], "atoms_with_a_hole": [{"atom": "Si89", "place": "2.4 Å into the Si₀.₅Ge₀.₅ from interface 1", "bonds_angstrom": {"O107": 1.636, "Si83": 2.307, "Si104": 2.331, "Ge86": 2.37}, "iao_charge": 0.49, "Si 2p shift, eV": {"HSE06": 0.5, "r²SCAN": 0.51, "PBEsol": 0.42}, "parts_of_PBEsol's_shift_eV": {"initial_state": 0.04, "final_state": 0.38}}, {"atom": "Si104", "place": "0.9 Å into the Si₀.₅Ge₀.₅ from interface 1", "bonds_angstrom": {"O196": 1.64, "O144": 1.651, "Si96": 2.306, "Si89": 2.331}, "iao_charge": 1.02, "Si 2p shift, eV": {"HSE06": 1.65, "r²SCAN": 1.67, "PBEsol": 1.45}, "parts_of_PBEsol's_shift_eV": {"initial_state": 0.73, "final_state": 0.72}}, {"atom": "Si97", "place": "0.5 Å into the Si₀.₅Ge₀.₅ from interface 1", "bonds_angstrom": {"O197": 1.615, "O107": 1.619, "O108": 1.627, "Si102": 2.324}, "iao_charge": 1.45, "Si 2p shift, eV": {"HSE06": 2.15, "r²SCAN": 2.22, "PBEsol": 1.95}, "parts_of_PBEsol's_shift_eV": {"initial_state": 0.76, "final_state": 1.19}}, {"atom": "Si105", "place": "0.6 Å into the amorphous SiO₂ from interface 1", "bonds_angstrom": {"O200": 1.645, "O174": 1.652, "Si100": 2.301, "Ge103": 2.391}, "iao_charge": 1.06, "Si 2p shift, eV": {"HSE06": 1.78, "r²SCAN": 1.81, "PBEsol": 1.59}, "parts_of_PBEsol's_shift_eV": {"initial_state": 0.84, "final_state": 0.75}}, {"atom": "Si131", "place": "1.2 Å into the amorphous SiO₂ from interface 1", "bonds_angstrom": {"O190": 1.61, "O204": 1.615, "O196": 1.624, "O191": 1.629}, "iao_charge": 1.83, "Si 2p shift, eV": {"HSE06": 3.75, "r²SCAN": 3.85, "PBEsol": 3.45}, "parts_of_PBEsol's_shift_eV": {"initial_state": 1.55, "final_state": 1.9}}, {"atom": "Si125", "place": "1.4 Å into the amorphous SiO₂ from interface 1", "bonds_angstrom": {"O152": 1.635, "O201": 1.636, "O191": 1.637, "Ge103": 2.456}, "iao_charge": 1.51, "Si 2p shift, eV": {"HSE06": 3.09, "r²SCAN": 3.13, "PBEsol": 2.81}, "parts_of_PBEsol's_shift_eV": {"initial_state": 1.65, "final_state": 1.16}}, {"atom": "Si132", "place": "5.9 Å into the amorphous SiO₂ from interface 1", "bonds_angstrom": {"O182": 1.612, "O180": 1.618, "O158": 1.619, "O193": 1.625}, "iao_charge": 1.85, "Si 2p shift, eV": {"HSE06": 4.17, "r²SCAN": 4.26, "PBEsol": 3.88}, "parts_of_PBEsol's_shift_eV": {"initial_state": 1.46, "final_state": 2.42}}, {"atom": "Si121", "place": "6.1 Å into the amorphous SiO₂ from interface 2", "bonds_angstrom": {"O176": 1.594, "O195": 1.598, "O145": 1.611, "O147": 1.613}, "iao_charge": 1.86, "Si 2p shift, eV": {"HSE06": 4.06, "r²SCAN": 4.17, "PBEsol": 3.79}, "parts_of_PBEsol's_shift_eV": {"initial_state": 1.29, "final_state": 2.5}}, {"atom": "Si140", "place": "4.1 Å into the amorphous SiO₂ from interface 2", "bonds_angstrom": {"O159": 1.62, "O163": 1.625, "O170": 1.626, "O143": 1.628}, "iao_charge": 1.86, "Si 2p shift, eV": {"HSE06": 4.42, "r²SCAN": 4.51, "PBEsol": 4.11}, "parts_of_PBEsol's_shift_eV": {"initial_state": 1.75, "final_state": 2.36}}, {"atom": "Si112", "place": "3.6 Å into the amorphous SiO₂ from interface 2", "bonds_angstrom": {"H113": 1.466, "O195": 1.613, "O199": 1.62, "O151": 1.637}, "iao_charge": 1.59, "Si 2p shift, eV": {"HSE06": 3.65, "r²SCAN": 3.76, "PBEsol": 3.4}, "parts_of_PBEsol's_shift_eV": {"initial_state": 1.06, "final_state": 2.34}}, {"atom": "Si1", "place": "0.7 Å into the Si₀.₅Ge₀.₅ from interface 2", "bonds_angstrom": {"H111": 1.459, "O154": 1.636, "Si10": 2.336, "Ge9": 2.362}, "iao_charge": 0.71, "Si 2p shift, eV": {"HSE06": 0.91, "r²SCAN": 0.95, "PBEsol": 0.78}, "parts_of_PBEsol's_shift_eV": {"initial_state": 0.19, "final_state": 0.59}}, {"atom": "Si8", "place": "0.8 Å into the Si₀.₅Ge₀.₅ from interface 2", "bonds_angstrom": {"O185": 1.663, "Si14": 2.358, "Si7": 2.401, "Ge11": 2.409}, "iao_charge": 0.6, "Si 2p shift, eV": {"HSE06": 0.97, "r²SCAN": 0.97, "PBEsol": 0.85}, "parts_of_PBEsol's_shift_eV": {"initial_state": 0.56, "final_state": 0.29}}, {"atom": "Si7", "place": "0.8 Å into the Si₀.₅Ge₀.₅ from interface 2", "bonds_angstrom": {"H110": 1.478, "Si16": 2.368, "Ge15": 2.388, "Si8": 2.401}, "iao_charge": 0.12, "Si 2p shift, eV": {"HSE06": 0.12, "r²SCAN": 0.12, "PBEsol": 0.05}, "parts_of_PBEsol's_shift_eV": {"initial_state": -0.14, "final_state": 0.19}}, {"atom": "Si10", "place": "2.0 Å into the Si₀.₅Ge₀.₅ from interface 2", "bonds_angstrom": {"Si1": 2.336, "Si19": 2.346, "Si4": 2.361, "Ge18": 2.405}, "iao_charge": -0.12, "Si 2p shift, eV": {"HSE06": -0.12, "r²SCAN": -0.13, "PBEsol": -0.13}, "parts_of_PBEsol's_shift_eV": {"initial_state": -0.26, "final_state": 0.13}}, {"atom": "Si53", "place": "9.1 Å into the Si₀.₅Ge₀.₅ from interface 2", "bonds_angstrom": {"Si48": 2.349, "Si62": 2.35, "Ge63": 2.377, "Ge45": 2.382}, "iao_charge": 0.05, "Si 2p shift, eV": {"HSE06": 0.0, "r²SCAN": 0.0, "PBEsol": 0.0}, "parts_of_PBEsol's_shift_eV": {"initial_state": 0.0, "final_state": 0.0}}], "agreement_of_the_functionals_on_those_shifts": {"margin": 0.1, "all methods": {"on_each_atom's_sign": {"agree": 13, "disagree": 0, "too_close_to_tell": 2}, "on_each_pair's_order": {"agree": 101, "disagree": 0, "too_close_to_tell": 4}}, "r²SCAN against HSE06": {"on_each_atom's_sign": {"agree": 14, "disagree": 0, "too_close_to_tell": 1}, "on_each_pair's_order": {"agree": 102, "disagree": 0, "too_close_to_tell": 3}, "mean_difference": 0.0467, "mean_absolute_difference_as_percent_of_the_mean_size": 2.3, "mean_absolute_difference_in_changes_between_atoms_as_percent_of_their_mean_size": 2.6}, "PBEsol against HSE06": {"on_each_atom's_sign": {"agree": 13, "disagree": 0, "too_close_to_tell": 2}, "on_each_pair's_order": {"agree": 101, "disagree": 0, "too_close_to_tell": 4}, "mean_difference": -0.18, "mean_absolute_difference_as_percent_of_the_mean_size": 8.6, "mean_absolute_difference_in_changes_between_atoms_as_percent_of_their_mean_size": 6.4}}, "PBEsol's initial-state shifts of all the Si atoms, with no hole": [{"layer": "Si₀.₅Ge₀.₅", "bonded_to": "two Ge and two Si", "atoms": 36, "mean_eV": 0.0, "range_eV": [-0.22, 0.17]}, {"layer": "Si₀.₅Ge₀.₅", "bonded_to": "one Ge, one H, one O and one Si", "atoms": 1, "mean_eV": 0.19}, {"layer": "Si₀.₅Ge₀.₅", "bonded_to": "two Si, one Ge and one H", "atoms": 3, "mean_eV": -0.33, "range_eV": [-0.48, -0.14]}, {"layer": "Si₀.₅Ge₀.₅", "bonded_to": "three O and one Ge", "atoms": 1, "mean_eV": 1.65}, {"layer": "Si₀.₅Ge₀.₅", "bonded_to": "two O, one Ge and one Si", "atoms": 9, "mean_eV": 0.96, "range_eV": [0.6, 1.2]}, {"layer": "Si₀.₅Ge₀.₅", "bonded_to": "two Si, one Ge and one O", "atoms": 3, "mean_eV": 0.3, "range_eV": [0.04, 0.56]}, {"layer": "Si₀.₅Ge₀.₅", "bonded_to": "three Si and one Ge", "atoms": 7, "mean_eV": -0.24, "range_eV": [-0.41, -0.04]}, {"layer": "Si₀.₅Ge₀.₅", "bonded_to": "three O and one Si", "atoms": 1, "mean_eV": 0.76}, {"layer": "Si₀.₅Ge₀.₅", "bonded_to": "two O and two Si", "atoms": 1, "mean_eV": 0.73}, {"layer": "amorphous SiO₂", "bonded_to": "three O and one H", "atoms": 1, "mean_eV": 1.06}, {"layer": "amorphous SiO₂", "bonded_to": "four O", "atoms": 26, "mean_eV": 1.5, "range_eV": [1.02, 1.85]}], "median minutes for one hole on 32 CPUs, with each functional starting from the last one's orbitals": {"PBEsol": 3.7, "r²SCAN": 4.2, "HSE06": 21.2}, "run_times": ["single points of the ground state in VASP, in PBEsol, then r²SCAN, then HSE06 (208 atoms): 1,834 s on 32 vCPUs (AMD EPYC).", "single points with a core hole in VASP, in PBEsol, then r²SCAN, then HSE06, 15 runs (208 atoms): 1,586 to 2,904 s each on 32 vCPUs (AMD EPYC, Intel Xeon)."]}